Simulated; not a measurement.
{"formula": "MgGe2O5", "space_group": "P-1", "property": "point defect", "of": {"defect": "Ge vacancy", "site": ["Ge", "2i", 0.3083, 0.678, 0.7593]}, "method": {"name": "HSE06 supercell at one k-point, with the atoms held where r²SCAN left them after a search in PBEsol, and corrected for its size", "program": "VASP 6.6.1, with our DFT code for the band gap and the permittivities, and pydefect 0.10.1 for the correction"}, "notes": ["At a charge of −2 or above, the vacancy's holes can bond the anions around it in many ways. So further starting structures brought those anions together, or moved one towards the empty site. The most promising new structures, if any, were also relaxed in r²SCAN, and count where it finds them clearly lower. A still lower one isn't ruled out.", "Only the nearest neighbours are listed, so longer bonds may be left out.", "The remaining notes are on the crystal's structure and ground state.", "The gap in r²SCAN is typically 20 to 30% too narrow, by our tests."], "caution": "Some of these results are doubtful; see the notes after them.", "structure": {"cell": {"a": 5.081, "b": 5.491, "c": 6.727, "alpha": 105.87, "beta": 97.64, "gamma": 111.55}, "sites": [["Mg", "2i", 0.3628, 0.7321, 0.2604], ["Ge", "1a", 0, 0, 0], ["Ge", "1b", 0, 0, 0.5], ["Ge", "2i", 0.3083, 0.678, 0.7593], ["O", "2i", 0.0087, 0.356, 0.1507], ["O", "2i", 0.1215, 0.9542, 0.2504], ["O", "2i", 0.2847, 0.8559, 0.5776], ["O", "2i", 0.3122, 0.359, 0.6218], ["O", "2i", 0.408, 0.1965, 0.0045]], "relaxed_in": "r²SCAN", "starting_structure": "a guess, made by putting other elements into another crystal's structure, and relaxing or resizing it with learned potentials"}, "values": {"host_band_gap_eV": 4.66, "stable_charges": [2, 0, -4], "further_charges_may_be_stable": true, "transition_levels": [{"charges": "+2/0", "above_valence_band_eV": 1.66, "below_conduction_band_eV": 3.0}, {"charges": "0/-4", "above_valence_band_eV": 2.61, "below_conduction_band_eV": 2.05}]}, "ground_state": {"method": "r²SCAN", "program": "our DFT code", "energy_above_hull_meV_per_atom": 33, "magnetic_order": "none"}, "notes_on_the_results": {"notes": ["Charges from +2 to −4 were calculated, in a supercell of 80 atoms whose images lie 9.6 Å apart. There, at one mean-value k-point, away from Γ, VASP relaxed 68 defect structures with PBEsol, and then, with r²SCAN, the best at each charge that the defect held. A relaxation stops, often at its first step in the second functional, once it is predicted to gain under 4 meV more in the first or 8 meV in the second, and that gain is counted. One that runs out of steps may have up to 50 meV left. The size correction (after Kumagai and Oba) uses a static permittivity of 10.5 to 12.9 by axis. Of three sites it is on the one that is lowest at a charge of −4, by 0.62 and 1.97 eV in PBEsol. Its other charges were started only there, and on another site its levels may differ.", "VASP then ran HSE06 on seven of the defect's structures and on the perfect cell, with the atoms held. Those are the states that were stable in r²SCAN or might become so, and the hybrid hasn't tested any other charge. The valence-band top is the perfect cell's highest level, moved by r²SCAN's step from its k-point to the true top, and the gap of 4.7 eV is HSE06's by our DFT code.", "As the Fermi level rises through the gap, the defect's charge goes from +2 to 0, then −4. (+2/0) lies 1.66 eV above the valence-band top and 3.00 eV below the conduction-band bottom. It takes more than one electron at once (negative U), and there the charge +1 lies 0.29 eV higher. (0/−4) lies 2.61 eV above the valence-band top and 2.05 eV below the conduction-band bottom. It takes more than one electron at once (negative U), and there the charge −1 lies 0.29 eV higher, −2 lies 0.33 eV higher and −3 lies 0.04 eV higher.", "Counting from the valence-band top, the study from r²SCAN's energies, in the same gap, has (+2/+1) at 1.54 eV; (+1/0) at 1.67 eV; (0/−3) at 2.47 eV; (−3/−4) at 2.82 eV.", "At a charge of −4, one Mg atom nearby moves 2.0 Å towards the site, and then has 5 O at 1.94 to 2.27 Å. At a charge of 0, one O atom nearby moves 1.8 Å, into the empty site, and then has 2 O at 1.44 to 1.48 Å. At a charge of +2, one O atom nearby moves 1.7 Å, into the empty site, and then has 2 O at 1.42 Å, while one other O atom moves 1.3 Å towards the site, and 4 atoms have between them formed 3 O–O bonds of 1.41 to 1.47 Å.", "At a charge of +2, HSE06 leaves a force of 1.0 eV/Å, net of any in the perfect cell, on an atom, so that state might gain up to some tenths of an eV by relaxing.", "The study in r²SCAN has these doubts, which the hybrid hasn't tested. With the Fermi level at the conduction-band bottom, Mg on Ge's site and a distant vacancy of Mg together cost 2.1 eV less, so there this vacancy may turn into such a pair.", "HSE06 often makes so wide a gap too narrow, by a few tenths of an eV or, in the widest, by over 2 eV, so levels may lie further from one edge or both than is given, and one just inside the true gap may be missed.", "The remaining notes are on the crystal's structure and ground state.", "Learned potentials relaxed some other structures of this formula and put them higher, and DFT didn't calculate them, so one may still be lower."], "on_the_method": {"known_error": "This sort of defect wasn't checked systematically, but donors' levels deeper than 0.1 eV were 0.3 eV from measured ones on average, and anion vacancies' 0.5 eV."}}, "run_times": {"this_property": ["Our DFT code, r²SCAN single point (16 atoms, 60 k-points): 7 s on 4 vCPUs (AMD EPYC).", "Our DFT code, HSE06 single point with band energies (16 atoms, 48 k-points, bands at 1 k-point): 63 s on 16 vCPUs (AMD EPYC).", "Our DFT code, r²SCAN single point with band energies (16 atoms, 120 k-points, bands at 4 k-points): 7 s on 16 vCPUs (AMD EPYC).", "Our DFT code, r²SCAN DFPT Γ-point phonons, permittivity and Born charges with their ground state (16 atoms, 60 k-points, further k-points of its own for the field's response): 37 s on 16 vCPUs (AMD EPYC).", "pydefect, finite-size charge corrections, 64 runs: 2 to 4 s each on 4 vCPUs, summing to 2.7 min.", "Its runs, timed or not, include those on the perfect crystal, and the semilocal search for the defect's structures."]}}